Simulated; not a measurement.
{"material": "amorphous SiO₂/largely crystalline HfO₂ with an oxide layer of 50% Dy and 50% Zr, at 10.9×10¹⁴ cations/cm²", "family": "thinner and thicker dipole layers between amorphous silica and largely crystalline hafnia", "design": {"dopant": "Dy", "codopant": "Zr", "share": 50, "cations": 12}, "added_cations_1e14_per_cm2": {"Dy": 5.44, "Zr": 5.44}, "method": "Learned potentials made this structure. NEP89 quenched the two films, and PET-MAD relaxed them, and then, with every mass set to 25 u, melted the middle of the stack at 5000 K, held it at 3200 K for 4.5 ps, cooled it to 1400 K in 9 ps and then to 100 K, and relaxed it. r²SCAN in our DFT code at 500 eV (PAW, Γ point, dipole correction) then relaxed it for up to 12 steps, towards 0.12 eV/Å. Atoms tagged 0 stayed where the potentials put them, and those tagged 2 moved as one body. The undoped stacks' and crystalline oxides' values were calculated beforehand in our DFT code, with the same PAW files. A threshold shift is the vacuum step of a blank, which is the same stack with a layer of HfO₂, less this stack's. The learned potential is poor for open 4f shells, so it melted Y in place of Dy, and only the DFT relaxation tells the two apart. There Dy is trivalent, with its 4f electrons held in the core, so their levels are left out of the gap. The blank's layer has as many cations as this one. What HSE06 adds to the blank is taken from a blank with eight. No cell was tested for whether bonds still join the silica to the hafnia.", "check_against_measurements": "At this dose the method failed its check. With La, Al and Y, mean shifts from the blank were 0.37 V off, where predicting no shift gives 0.29, though the three came out in the measured order. From the stack with no layer, which wasn't the check's zero, they were 0.20 V off. The measured values were interpolated or scaled from other doses, and the other elements and quantities are unchecked at this one. Measured with Dy alone, in other stacks: about −0.25 V from a 1 nm cap, of which an unknown share reached the interface (Van Elshocht et al., Journal of Vacuum Science and Technology B 27, 209, 2009). No measured shift was compared for Zr.", "limits": "There is no silicon channel, gate metal or fixed charge, and the layer was put at the interface by hand. The potentials have no explicit long-range electrostatics. PET-MAD's energies favour large dipoles more than r²SCAN's do, so it probably exaggerates differences between layers. The slab's free faces can set its gap. The melt's height is fixed by an assumed volume for each oxide, which the added thickness mostly repeats.", "note": "This is one small glass. Its step scatters from glass to glass by 0.6 to 1.2 V, depending on the layer, so only the mean of many is a prediction. A state's shares are as our DFT code divides it among the atoms, and another division would give other shares.", "caution": "Some of these results are doubtful; see the notes after them.", "zero_of_the_shifts": "The blank only adds HfO₂ to HfO₂, which should shift nothing, yet its vacuum step lies 0.41 ± 0.05 V from that of the stack with no layer, for an unknown cause. So the zero of these shifts is unsure by about that much, and those from the blank were mostly more negative than the measured ones. This layer's mean shift is negative from the blank and positive from the stack with no layer, so the calculation doesn't show which way it moves a threshold.", "threshold_shift_of_all_cells_V": {"mean": -0.297, "standard_error": 0.068, "cells": 128, "mean_from_the_stack_with_no_layer": 0.113}, "r2SCAN": {"vacuum_step_hafnia_less_silica_eV": -1.43, "slab_gap_eV": 4.23, "highest_filled_state_shares": {"Si": 0.01, "O": 0.94, "Hf": 0.01, "Zr": 0.02, "Dy": 0.01}, "lowest_empty_state_shares": {"Si": 0.0, "O": 0.4, "Hf": 0.6, "Zr": 0.0, "Dy": 0.0}, "threshold_shift_V": -0.499, "largest_force_left_eV_per_angstrom": 0.099, "dopants": {"Dy": {"effective_coordination_number": 5.41, "oxygen_bond_angstrom": 2.277, "share_of_its_oxygens_on_Si": 0.31, "share_of_its_oxygens_on_Hf": 0.59}, "Zr": {"effective_coordination_number": 5.23, "oxygen_bond_angstrom": 2.08, "share_of_its_oxygens_on_Si": 0.27, "share_of_its_oxygens_on_Hf": 0.57}}, "Si_O_Si_bridges": 42, "oxygens_on_one_Si": 12, "O_O_bonds": 0}, "structure_from_the_learned_potentials": {"cell_angstrom": [10.5, 10.5, 31.0], "elements": "Si Si O O Si O O Si O Si Si Si O O O O Si Si O O O O Si O O O O O Si O Si O O O O O Si O Si O Si O O O O O O O O O Si O Si Si Si Si O Si O O O O O Si Si O O O O O O Si O Hf O Hf O O O O O O O O O Hf O Hf Hf O O O O O O Hf Hf O Hf Hf O O O O O O Hf Hf O Hf Hf Hf O O Hf O Hf O O Hf O Hf O O Hf Hf O Hf O O O O O O Hf O O O O Hf O Hf O O Zr O Dy O Zr O O O Zr O O O O O O O O Zr O Zr Dy O Dy O O O Zr Dy O Dy O O Dy", "tags": "011000010001101000101101010110100101011010111000000101110001111011010101222121111121211212211212111121122221112122212222222212112221112211221111111111111111111111111111111111111", "positions_angstrom": [[4.136, 7.156, 6.489], [4.628, 1.207, 10.141], [4.706, 0.139, 11.336], [8.192, 3.64, 8.807], [0.783, 10.255, 6.141], [3.46, 0.611, 9.173], [5.888, 6.121, 8.708], [4.063, 6.474, 11.797], [10.328, 5.417, 8.086], [1.398, 2.364, 6.634], [1.23, 7.497, 6.06], [7.993, 5.153, 15.533], [0.183, 9.163, 14.993], [1.045, 3.868, 6.21], [3.986, 2.579, 10.696], [9.166, 0.664, 9.006], [3.33, 0.616, 7.566], [4.938, 7.411, 9.104], [5.157, 6.454, 12.911], [4.761, 0.127, 7.026], [2.249, 1.871, 12.657], [2.437, 0.706, 14.933], [5.347, 4.935, 7.685], [8.987, 9.78, 11.383], [4.253, 4.158, 8.595], [0.718, 8.443, 11.709], [7.31, 9.97, 7.242], [1.238, 6.361, 10.103], [10.378, 4.942, 13.673], [4.71, 5.647, 6.37], [7.186, 2.884, 9.98], [0.608, 2.029, 8.015], [0.932, 1.259, 5.505], [0.728, 10.213, 9.848], [3.703, 7.352, 8.048], [3.742, 5.061, 11.094], [5.804, 9.42, 7.31], [6.149, 4.05, 10.458], [0.681, 2.115, 12.322], [8.168, 1.87, 6.86], [0.17, 1.192, 9.381], [9.794, 10.191, 6.737], [4.631, 1.43, 13.673], [6.107, 1.652, 9.498], [2.582, 6.949, 12.419], [0.265, 6.257, 5.617], [1.03, 7.616, 7.689], [5.348, 8.243, 6.242], [2.071, 10.156, 7.159], [5.714, 8.797, 8.814], [7.937, 3.423, 7.234], [0.384, 2.121, 10.706], [8.584, 0.428, 7.484], [10.19, 9.144, 10.568], [4.536, 3.999, 10.206], [1.144, 6.847, 11.64], [6.418, 3.913, 7.057], [10.377, 4.962, 6.524], [2.784, 7.264, 5.632], [4.425, 7.507, 10.608], [0.922, 5.31, 14.833], [7.963, 2.268, 11.25], [10.425, 0.867, 13.076], [0.256, 6.779, 8.854], [5.057, 0.028, 12.912], [0.066, 6.007, 12.453], [2.973, 2.084, 6.936], [9.771, 7.885, 9.576], [0.846, 8.879, 5.29], [0.158, 3.475, 13.017], [8.918, 4.305, 6.279], [3.118, 1.952, 14.055], [3.577, 0.345, 25.646], [10.197, 7.343, 24.183], [6.063, 2.093, 23.883], [8.965, 5.711, 21.491], [6.061, 5.592, 23.89], [4.888, 7.307, 22.045], [4.511, 2.093, 19.745], [4.503, 3.838, 21.929], [8.148, 10.12, 16.576], [8.169, 1.47, 14.457], [0.812, 9.091, 23.89], [9.999, 5.624, 19.749], [0.81, 5.594, 23.896], [3.629, 8.988, 21.588], [6.617, 10.238, 13.033], [2.284, 2.094, 25.275], [1.322, 10.349, 19.257], [8.826, 3.842, 25.651], [8.786, 2.098, 23.687], [6.834, 0.983, 18.522], [7.756, 7.574, 21.328], [3.539, 2.1, 23.691], [9.046, 1.962, 17.125], [10.197, 3.843, 24.18], [5.853, 3.832, 20.167], [2.17, 4.862, 20.4], [1.294, 6.448, 19.524], [8.814, 1.971, 21.534], [6.062, 9.092, 23.887], [1.546, 8.366, 18.718], [7.668, 0.036, 21.203], [3.538, 9.091, 23.694], [3.575, 3.842, 25.649], [8.784, 5.592, 23.694], [2.283, 5.592, 25.279], [6.222, 7.328, 20.087], [4.65, 1.514, 16.63], [9.106, 9.098, 21.548], [2.283, 9.091, 25.278], [8.75, 0.253, 18.474], [8.826, 0.345, 25.641], [8.824, 7.343, 25.653], [7.532, 9.091, 25.275], [1.434, 6.074, 17.545], [10.2, 0.343, 24.174], [6.384, 3.842, 25.7], [3.534, 5.592, 23.693], [7.534, 2.094, 25.271], [3.574, 7.342, 25.648], [4.95, 0.343, 24.176], [6.387, 0.345, 25.7], [1.134, 3.841, 25.706], [3.574, 5.669, 21.538], [7.532, 5.591, 25.278], [7.228, 5.216, 20.681], [5.59, 5.12, 17.126], [1.137, 0.344, 25.701], [1.134, 7.345, 25.71], [6.384, 7.343, 25.703], [9.448, 1.908, 19.65], [4.664, 0.364, 21.992], [4.822, 5.711, 19.964], [4.946, 3.842, 24.175], [8.786, 9.089, 23.692], [9.68, 3.814, 21.99], [2.215, 10.285, 21.087], [0.812, 2.095, 23.887], [4.947, 7.341, 24.177], [10.026, 0.411, 22.139], [3.216, 2.25, 18.031], [10.158, 7.348, 22.044], [3.877, 4.131, 17.664], [8.251, 0.79, 12.567], [8.827, 5.044, 14.145], [3.058, 1.948, 21.439], [0.206, 10.305, 17.47], [5.988, 0.472, 20.23], [4.119, 5.905, 15.893], [6.316, 6.729, 18.134], [6.887, 2.388, 21.07], [3.891, 10.147, 16.237], [6.432, 3.699, 18.277], [9.96, 9.647, 19.829], [2.664, 8.511, 15.662], [7.46, 8.906, 18.949], [5.56, 9.022, 16.25], [1.85, 1.858, 19.527], [7.056, 6.56, 15.629], [8.935, 4.852, 16.786], [2.388, 4.766, 16.143], [5.024, 9.055, 20.091], [7.487, 8.23, 17.053], [9.951, 0.704, 15.497], [2.957, 0.09, 17.942], [6.904, 1.955, 16.41], [1.507, 3.145, 17.154], [2.457, 7.381, 21.061], [6.696, 4.109, 15.66], [0.733, 8.228, 16.78], [5.004, 7.464, 14.733], [3.054, 3.352, 14.783], [10.031, 3.635, 18.16], [4.17, 9.373, 13.648], [9.402, 7.655, 17.056], [1.826, 9.348, 13.697]]}, "structure_after_r2SCAN": {"cell_angstrom": [10.5, 10.5, 31.0], "elements": "Si Si O O Si O O Si O Si Si Si O O O O Si Si O O O O Si O O O O O Si O Si O O O O O Si O Si O Si O O O O O O O O O Si O Si Si Si Si O Si O O O O O Si Si O O O O O O Si O Hf O Hf O O O O O O O O O Hf O Hf Hf O O O O O O Hf Hf O Hf Hf O O O O O O Hf Hf O Hf Hf Hf O O Hf O Hf O O Hf O Hf O O Hf Hf O Hf O O O O O O Hf O O O O Hf O Hf O O Zr O Dy O Zr O O O Zr O O O O O O O O Zr O Zr Dy O Dy O O O Zr Dy O Dy O O Dy", "tags": "011000010001101000101101010110100101011010111000000101110001111011010101222121111121211212211212111121122221112122212222222212112221112211221111111111111111111111111111111111111", "positions_angstrom": [[4.136, 7.156, 6.489], [4.67, 1.18, 10.113], [4.8, 0.064, 11.255], [8.192, 3.64, 8.807], [0.783, 10.255, 6.141], [3.46, 0.611, 9.173], [5.888, 6.121, 8.708], [4.094, 6.427, 11.775], [10.328, 5.417, 8.086], [1.398, 2.364, 6.634], [1.23, 7.497, 6.06], [8.127, 4.979, 15.444], [0.398, 8.986, 14.906], [1.045, 3.868, 6.21], [4.036, 2.541, 10.7], [9.166, 0.664, 9.006], [3.33, 0.616, 7.566], [4.938, 7.411, 9.104], [5.219, 6.349, 12.849], [4.761, 0.127, 7.026], [2.356, 1.7, 12.564], [2.589, 0.572, 14.847], [5.347, 4.935, 7.685], [9.019, 9.757, 11.346], [4.253, 4.158, 8.595], [0.738, 8.391, 11.682], [7.31, 9.97, 7.242], [1.283, 6.362, 10.06], [10.528, 4.837, 13.625], [4.71, 5.647, 6.37], [7.197, 2.888, 9.976], [0.608, 2.029, 8.015], [0.932, 1.259, 5.505], [0.737, 10.165, 9.8], [3.703, 7.352, 8.048], [3.72, 5.031, 11.067], [5.804, 9.42, 7.31], [6.153, 4.049, 10.446], [0.79, 2.001, 12.285], [8.168, 1.87, 6.86], [0.184, 1.155, 9.361], [9.794, 10.191, 6.737], [4.756, 1.321, 13.572], [6.133, 1.656, 9.46], [2.627, 6.951, 12.397], [0.265, 6.257, 5.617], [1.03, 7.616, 7.689], [5.348, 8.243, 6.242], [2.071, 10.156, 7.159], [5.714, 8.797, 8.814], [7.937, 3.423, 7.234], [0.43, 2.065, 10.688], [8.584, 0.428, 7.484], [10.217, 9.105, 10.553], [4.544, 3.971, 10.199], [1.194, 6.809, 11.603], [6.418, 3.913, 7.057], [10.377, 4.962, 6.524], [2.784, 7.264, 5.632], [4.435, 7.489, 10.608], [1.068, 5.223, 14.783], [7.98, 2.281, 11.243], [10.528, 0.763, 13.031], [0.256, 6.779, 8.854], [5.189, -0.078, 12.819], [0.171, 5.898, 12.399], [2.973, 2.084, 6.936], [9.759, 7.856, 9.571], [0.846, 8.879, 5.29], [0.329, 3.365, 13.003], [8.918, 4.305, 6.279], [3.239, 1.816, 13.952], [3.846, 0.152, 25.531], [10.466, 7.15, 24.068], [6.332, 1.901, 23.768], [9.225, 5.517, 21.374], [6.33, 5.4, 23.775], [5.166, 7.112, 21.929], [4.746, 1.903, 19.645], [4.776, 3.649, 21.821], [8.373, 9.938, 16.481], [8.3, 1.353, 14.435], [1.081, 8.899, 23.775], [10.252, 5.404, 19.645], [1.079, 5.401, 23.781], [3.906, 8.792, 21.472], [6.748, 10.166, 12.941], [2.553, 1.901, 25.16], [1.568, 10.158, 19.14], [9.095, 3.649, 25.536], [9.056, 1.906, 23.572], [7.06, 0.777, 18.426], [8.026, 7.371, 21.222], [3.808, 1.908, 23.576], [9.258, 1.772, 17.052], [10.466, 3.65, 24.065], [6.112, 3.643, 20.082], [2.424, 4.678, 20.298], [1.531, 6.266, 19.438], [9.08, 1.776, 21.423], [6.331, 8.9, 23.772], [1.782, 8.174, 18.61], [7.951, -0.157, 21.037], [3.807, 8.898, 23.579], [3.844, 3.65, 25.534], [9.053, 5.399, 23.579], [2.552, 5.399, 25.164], [6.489, 7.141, 19.97], [4.84, 1.369, 16.518], [9.368, 8.9, 21.437], [2.552, 8.899, 25.163], [8.98, 0.04, 18.392], [9.095, 0.153, 25.526], [9.093, 7.15, 25.538], [7.801, 8.899, 25.16], [1.627, 5.901, 17.456], [10.469, 0.151, 24.059], [6.654, 3.649, 25.585], [3.804, 5.399, 23.578], [7.803, 1.901, 25.156], [3.843, 7.149, 25.533], [5.219, 0.151, 24.061], [6.656, 0.152, 25.586], [1.404, 3.649, 25.592], [3.84, 5.478, 21.416], [7.801, 5.399, 25.163], [7.5, 5.025, 20.534], [5.752, 4.942, 17.056], [1.406, 0.151, 25.586], [1.403, 7.152, 25.595], [6.653, 7.151, 25.588], [9.697, 1.717, 19.544], [4.927, 0.179, 21.894], [5.079, 5.509, 19.843], [5.215, 3.65, 24.06], [9.055, 8.896, 23.577], [9.938, 3.62, 21.886], [2.508, 10.084, 20.95], [1.081, 1.902, 23.772], [5.216, 7.148, 24.062], [10.292, 0.219, 22.026], [3.422, 2.074, 17.943], [10.439, 7.152, 21.912], [4.046, 3.952, 17.575], [8.344, 0.781, 12.526], [8.969, 4.9, 14.065], [3.311, 1.737, 21.335], [0.42, 10.121, 17.375], [6.231, 0.307, 20.142], [4.28, 5.734, 15.838], [6.507, 6.567, 18.013], [7.148, 2.192, 20.968], [4.099, 10.012, 16.106], [6.614, 3.498, 18.173], [10.215, 9.442, 19.727], [2.891, 8.343, 15.536], [7.727, 8.677, 18.837], [5.766, 8.897, 16.142], [2.078, 1.671, 19.44], [7.223, 6.399, 15.525], [9.063, 4.632, 16.692], [2.558, 4.595, 16.06], [5.3, 8.876, 19.987], [7.692, 8.046, 16.925], [10.113, 0.515, 15.42], [3.167, -0.081, 17.821], [7.108, 1.816, 16.371], [1.701, 2.96, 17.056], [2.744, 7.196, 20.935], [6.825, 3.947, 15.562], [0.949, 8.024, 16.672], [5.11, 7.319, 14.698], [3.176, 3.232, 14.644], [10.241, 3.447, 18.055], [4.331, 9.265, 13.576], [9.613, 7.474, 16.919], [2.001, 9.223, 13.59]]}, "notes_on_the_results": {"known_limit": "Where our DFT code holds a lanthanide's 4f shell in the core, it uses pslibrary's PAW files with an added f projector. That projector was set by agreement with VASP, so a repeat in VASP isn't wholly independent. "}, "run_times": ["melt and quench of 2 cells with the learned potential PET-MAD, 64 runs (177 atoms): 2,281 to 5,021 s each on 4 vCPUs (AMD EPYC, Intel Xeon).", "r²SCAN relaxation in our DFT code, 128 runs (177 atoms): 111 to 1,542 s each on 16 vCPUs (AMD EPYC, Intel Xeon).", "HSE06 single point in our DFT code, 4 runs (177 atoms): 526 to 774 s each on 16 vCPUs (AMD EPYC)."]}